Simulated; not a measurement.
{"formula": "Sc4InAlN2", "space_group": "P-6m2", "property": "Bader charges", "method": {"name": "r²SCAN, with Bader's analysis of the density", "program": "our DFT code", "known_error": "In our tests on over 100 crystals, our DFT code's and VASP's mean charges of an element differed by 0.01 e in the median, and by about 0.3 e at most, in perchlorates, where our DFT code's match a calculation with all the electrons."}, "notes": ["A Bader charge is not an oxidation state: in a salt it's usually smaller, and in an alloy it also counts how the atoms share the space.", "Our own script averages the atoms' charges, and gives any maximum of the density on a bond between two like atoms of a non-metal or metalloid to those atoms.", "Electrons between the atoms, as in an electride, count as an atom's unless the density has a maximum there."], "structure": {"cell": {"a": 3.237, "c": 14.665}, "sites": [["Sc", "2g", 0, 0, 0.3378], ["Sc", "2h", "1/3", "2/3", 0.1724], ["In", "1a", 0, 0, 0], ["Al", "1d", "1/3", "2/3", 0.5], ["N", "2i", "2/3", "1/3", 0.2531]], "relaxed_in": "r²SCAN", "starting_structure": "a calculated one from the Open Quantum Materials Database"}, "values": {"mean_charges_e": {"Sc": 1.59, "In": -1.14, "Al": -1.21, "N": -2.0}, "mean_basin_volumes_Å3": {"Sc": 10.9, "In": 30.9, "Al": 28.9, "N": 14.8}}, "ground_state": {"method": "r²SCAN", "program": "our DFT code", "energy_above_hull_meV_per_atom": 100, "magnetic_order": "none"}, "run_times": {"this_property": ["Our DFT code, r²SCAN single point with Bader charges (8 atoms, 900 k-points): 31 s on 4 vCPUs (Intel Xeon)."]}}